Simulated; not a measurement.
{"material": "amorphous Si₉₂Zr₈ oxide", "family": "silicate glasses and oxynitrides", "design": {"base": "Si", "second": "Zr", "second_percent": 8, "third": null, "third_percent": 0, "fourth": null, "fourth_percent": 0, "nitrogen": 0}, "nominal_atomic_percent": {"O": 66.67, "Si": 30.67, "Zr": 2.67}, "method": "One cell of this glass, which learned potentials quenched from the melt and DFT then relaxed. One cell's values scatter about the glass's. Springs kept the hot anions from pairing. So fast a quench leaves more disorder than a real glass has, and the composition may really crystallise or unmix. VASP then calculated the cells in r²SCAN+rVV10 at one k-point, without spin. A cell counts as relaxed if no force is over 0.15 eV/Å. A learned potential proposes how the ions follow a strain or a field, and directions in which it slides are pinned. That can leave one cell's modulus a fifth too high. The moduli are Voigt's averages, an upper bound. Neighbours are counted within 1.32 times the cation's usual distance to its three nearest anions, and their means are over the cations. The mean bond length averages each kind of bond's median. The formation energy is from the elements' crystals and molecules, whose runs had their own cutoff and k-meshes, with no correction. The electrons' responses are plain r²SCAN's. The spectrum is of independent electrons on a finer mesh, with the empty bands raised by HSE06's shift. Tauc's line is fitted where α is 30,000 to 100,000 per cm, and no gap is given where it ends well below the cells' lowest transitions. The index is at 633 nm, from ε∞ in a finite field, with that spectrum's dispersion.", "check_against_measurements": {"summary": "Against measurements on dense films and bulk glasses of oxides and oxynitrides, this method's mean error, and its root-mean-square error in a change, were: density 1% low and 5% (45 cases); Young's modulus 18% low and 21% (29 cases); index 1% high and 3% (34 cases); dielectric constant κ 3% low and 37% (76 cases); Tauc gap 13% low and 23% (31 cases, and 1 with no value). Over amorphous materials of all sorts, they were 1% high and 2% for 50 bond lengths, and 1% high and 13% for 53 coordination numbers. No formation energy or thermal conductivity was compared.", "properties": {"density": {"bar": "met", "least_change_taken_as_resolved": "12%"}, "Young's modulus": {"bar": "missed, with an error in a change of 21% (23% among films), against a bar of 11% and 64% for predicting no change", "least_change_taken_as_resolved": "26%"}, "refractive index": {"bar": "missed, with an error in a change of 4.1% among films, against a bar of 3.5% and 19% for predicting no change", "least_change_taken_as_resolved": "7%"}, "dielectric constant κ": {"bar": "missed, with an error in a change of 37% (45% among films), against a bar of 15% and 90% for predicting no change", "least_change_taken_as_resolved": "57%"}, "Tauc gap": {"bar": "missed, with an error in a change of 23%, against a bar of 9% and 39% for predicting no change", "least_change_taken_as_resolved": "26%"}, "mean bond length": {"bar": "missed, with an error in a change of 2.7% among films, against a bar of 2% and 22% for predicting no change", "least_change_taken_as_resolved": "4%"}, "mean coordination number": {"bar": "missed, with an error in a change of 13% (15% among films), against a bar of 10% and 69% for predicting no change", "least_change_taken_as_resolved": "17%"}}}, "atoms_in_the_cell": {"O": 66, "Si": 30, "Zr": 3}, "density_g_per_cm3": 2.484, "youngs_modulus_gpa": 70.365, "mean_coordination": 4.152, "mean_bond_length_angstrom": 1.669, "formation_energy_ev_per_atom": -3.034, "bulk_modulus_gpa": 33.97, "shear_modulus_gpa": 30.467, "failures": [], "structure_from_the_learned_potential": {"cubic_cell_side_angstrom": 11.396, "positions_angstrom": {"O": [[8.246, 4.118, 2.34], [1.127, 0.424, 2.407], [8.051, 7.326, 8.084], [3.353, 4.445, 3.864], [4.839, 10.895, 9.332], [11.317, 2.972, 0.181], [10.748, 9.688, 1.579], [5.453, 8.943, 4.914], [10.297, 3.103, 9.215], [10.079, 8.977, 7.272], [8.974, 10.291, 11.07], [7.693, 1.637, 1.777], [2.086, 5.593, 5.721], [0.152, 7.21, 6.165], [5.667, 8.198, 7.439], [4.921, 1.415, 11.189], [3.504, 10.124, 7.132], [0.669, 6.224, 0.921], [5.136, 8.672, 2.425], [1.501, 6.305, 3.302], [1.026, 9.74, 6.736], [10.344, 5.319, 10.591], [6.253, 2.371, 6.801], [5.848, 5.832, 8.674], [2.446, 11.364, 4.726], [3.985, 1.274, 7.573], [7.741, 9.143, 6.187], [1.709, 2.619, 5.288], [11.374, 10.379, 10.481], [2.436, 7.843, 8.011], [6.663, 6.102, 6.234], [7.09, 0.397, 10.219], [10.703, 2.139, 6.848], [10.3, 7.947, 11.083], [10.464, 5.468, 2.737], [4.981, 3.765, 9.988], [1.142, 3.895, 2.299], [3.667, 10.849, 2.386], [3.769, 7.084, 4.208], [5.446, 10.36, 0.457], [10.889, 9.206, 4.624], [6.255, 11.111, 2.879], [8.571, 5.591, 4.452], [5.858, 10.82, 6.835], [8.888, 11.237, 3.229], [0.527, 0.866, 8.566], [3.327, 3.256, 0.574], [8.665, 3.329, 11.3], [6.116, 3.502, 0.873], [1.07, 5.524, 8.029], [8.05, 9.857, 8.694], [4.251, 2.49, 5.278], [9.359, 0.683, 8.93], [1.045, 7.066, 10.027], [8.504, 3.267, 6.295], [10.894, 4.674, 6.2], [7.34, 1.574, 4.461], [11.146, 0.492, 4.921], [1.758, 0.937, 10.945], [4.239, 3.966, 7.529], [2.077, 10.27, 9.165], [6.517, 4.044, 4.702], [3.017, 1.945, 3.036], [9.981, 3.307, 4.239], [3.325, 5.735, 9.327], [6.255, 6.616, 3.716]], "Si": [[6.129, 9.304, 6.312], [10.494, 1.717, 8.45], [2.239, 9.416, 7.816], [4.587, 4.831, 8.874], [11.199, 8.767, 6.121], [4.579, 11.156, 7.77], [6.982, 5.602, 4.749], [4.812, 3.012, 0.01], [10.372, 9.539, 0.043], [6.553, 6.84, 7.65], [10.058, 3.345, 5.874], [5.573, 0.057, 10.666], [7.538, 0.696, 3.093], [2.004, 6.53, 8.876], [3.008, 2.948, 4.356], [5.149, 10.259, 2.05], [10.161, 3.699, 10.738], [7.671, 3.145, 1.186], [8.412, 11.02, 9.741], [11.231, 6.62, 11.009], [2.709, 5.878, 4.259], [1.113, 11.344, 9.895], [4.656, 2.569, 6.828], [9.334, 4.592, 3.423], [0.675, 5.728, 6.487], [0.618, 5.404, 2.296], [8.522, 8.808, 7.579], [5.155, 7.81, 3.797], [2.576, 0.339, 3.17], [7.155, 2.781, 5.516]], "Zr": [[1.613, 2.35, 1.082], [1.177, 0.818, 6.028], [10.749, 10.686, 3.296]]}}, "structure_relaxed_by_dft": {"cubic_cell_side_angstrom": 11.323, "positions_angstrom": {"O": [[8.182, 4.143, 2.303], [1.101, 0.476, 2.394], [8.016, 7.249, 8.055], [3.379, 4.441, 3.785], [4.82, 10.871, 9.241], [11.18, 2.961, 0.22], [10.771, 9.635, 1.575], [5.494, 8.905, 4.863], [10.245, 3.076, 9.143], [10.057, 8.916, 7.318], [8.936, 10.297, 11.071], [7.608, 1.652, 1.793], [2.093, 5.535, 5.666], [0.166, 7.151, 6.154], [5.657, 8.192, 7.412], [4.846, 1.392, 11.18], [3.519, 10.041, 7.043], [0.679, 6.122, 0.862], [5.1, 8.591, 2.381], [1.528, 6.305, 3.244], [1.047, 9.671, 6.686], [10.218, 5.291, 10.502], [6.192, 2.386, 6.816], [5.781, 5.807, 8.641], [2.449, 11.271, 4.675], [3.892, 1.278, 7.482], [7.751, 9.109, 6.185], [1.722, 2.601, 5.207], [11.308, 10.256, 10.358], [2.461, 7.757, 7.947], [6.582, 6.079, 6.197], [7.047, 0.457, 10.168], [10.667, 2.105, 6.786], [10.177, 7.893, 11.055], [10.407, 5.474, 2.733], [4.94, 3.678, 9.891], [1.125, 3.853, 2.351], [3.599, 10.741, 2.293], [3.768, 7.074, 4.232], [5.429, 10.259, 0.411], [10.758, 9.139, 4.633], [6.161, 11.044, 2.85], [8.535, 5.556, 4.464], [5.849, 10.808, 6.755], [8.8, 11.139, 3.195], [0.555, 0.839, 8.496], [3.246, 3.28, 0.55], [8.549, 3.295, 11.199], [6.023, 3.512, 0.889], [1.09, 5.434, 7.982], [7.989, 9.766, 8.721], [4.257, 2.49, 5.213], [9.315, 0.66, 8.862], [0.971, 7.06, 9.918], [8.463, 3.211, 6.268], [10.838, 4.624, 6.122], [7.258, 1.516, 4.475], [11.088, 0.489, 4.899], [1.738, 0.913, 10.885], [4.149, 3.982, 7.466], [2.123, 10.184, 9.101], [6.482, 4.003, 4.678], [3.056, 1.921, 2.971], [9.907, 3.259, 4.173], [3.28, 5.683, 9.357], [6.231, 6.557, 3.668]], "Si": [[6.138, 9.28, 6.271], [10.45, 1.69, 8.382], [2.268, 9.331, 7.747], [4.531, 4.797, 8.837], [11.126, 8.704, 6.118], [4.556, 11.113, 7.68], [6.94, 5.561, 4.728], [4.736, 2.998, 0.02], [10.317, 9.486, 0.059], [6.505, 6.805, 7.622], [10.005, 3.293, 5.808], [5.533, 0.077, 10.594], [7.451, 0.682, 3.084], [1.982, 6.474, 8.835], [3.021, 2.943, 4.275], [5.096, 10.172, 1.995], [10.046, 3.674, 10.657], [7.579, 3.149, 1.18], [8.359, 10.972, 9.718], [11.118, 6.577, 10.926], [2.721, 5.858, 4.216], [1.129, 11.238, 9.819], [4.594, 2.587, 6.778], [9.276, 4.58, 3.394], [0.69, 5.664, 6.444], [0.627, 5.373, 2.279], [8.494, 8.744, 7.593], [5.151, 7.765, 3.77], [2.568, 0.329, 3.121], [7.096, 2.74, 5.512]], "Zr": [[1.563, 2.326, 1.085], [1.21, 0.816, 6.001], [10.666, 10.615, 3.298]]}}, "run_times": ["melt and quench on the learned potential PET-MAD-S 1.6 (with VASP's single points, to correct its pressure), 4 runs (99 to 102 atoms): 6,710 to 9,111 s each on 4 vCPUs (AMD EPYC).", "r²SCAN+rVV10 relaxation in VASP, 6 runs (99 to 102 atoms): 283 to 610 s each on 16 vCPUs (AMD EPYC, Intel Xeon).", "r²SCAN response to a field in VASP, 4 runs (99 to 102 atoms): 1,082 to 1,801 s each on 16 vCPUs (AMD EPYC, Intel Xeon).", "r²SCAN response to a field in VASP (again, by damped steps, as the Born charges had missed their sum rule), 2 runs (99 to 102 atoms): 1,993 to 2,353 s each on 16 vCPUs (AMD EPYC).", "r²SCAN+rVV10 force constants in VASP, 4 runs (99 to 102 atoms): 412 to 802 s each on 16 vCPUs (AMD EPYC, Intel Xeon).", "r²SCAN+rVV10 elastic constants in VASP, 6 runs (99 to 102 atoms): 747 to 1,479 s each on 16 vCPUs (AMD EPYC, Intel Xeon).", "HSE06 levels in VASP, 4 runs (99 to 102 atoms): 142 to 215 s each on 16 vCPUs (AMD EPYC, Intel Xeon).", "r²SCAN optical spectrum in VASP, 4 runs (99 to 102 atoms): 450 to 671 s each on 16 vCPUs (AMD EPYC, Intel Xeon).", "melt and quench on the learned potential PET-MAD-S 1.6, 2 runs (99 atoms): 4,479 to 6,339 s each on 4 vCPUs (AMD EPYC)."]}